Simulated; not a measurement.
{"formula": "V2Ru3In", "space_group": "P4/mmm", "property": "plasma frequency and Fermi velocity", "method": {"name": "r²SCAN", "program": "The DFT code and BoltzTraP2 26.3.1", "known_error": "In our tests on 28 metals, its plasma frequencies missed the measured ones by 13% in the median and were mostly too high, most of all in the magnets Fe and FeSn, at 1.7 and 2.6 times the measured."}, "notes": ["BoltzTraP2 interpolated the bands from 544 irreducible k-points. The sums over the Fermi surface are at 300 K, without spin–orbit coupling. The plasma frequency is Drude's, unscreened. All electrons are taken to have one mean free path λ, which isn't calculated. Correlations that make electrons heavier are left out.", "These are the figures of the magnetic order that is given, and can change much with that order."], "caution": "The crystal's structure or ground state is in some doubt; see the notes after the results.", "structure": {"cell": {"a": 3.012, "c": 9.566}, "sites": [["V", "2g", 0, 0, 0.1598], ["Ru", "1c", 0.5, 0.5, 0], ["Ru", "2h", 0.5, 0.5, 0.2994], ["In", "1b", 0, 0, 0.5]], "relaxed_in": "r²SCAN", "starting_structure": "a calculated one from the Alexandria database"}, "values": {"plasma_frequency_eV": 3.28, "rms_fermi_velocity_1e5_m_per_s": 2.82, "resistivity_times_mean_free_path_1e-16_ohm_m2": 14.9, "lowest_plasma_frequency_eV": 1.49, "highest_plasma_frequency_eV": 3.87, "resistivity_times_mean_free_path_along_best_axis_1e-16_ohm_m2": 11.1, "resistivity_times_mean_free_path_along_worst_axis_1e-16_ohm_m2": 48.6, "spin_polarisation_of_current_percent": 27}, "ground_state": {"method": "r²SCAN", "program": "dft", "energy_above_hull_meV_per_atom": 0, "magnetic_order": "ferromagnetic", "kind_of_order_is_decided_in_this_method": false}, "notes_on_the_results": {"notes": ["The plasma frequency is 3.87 eV in the ab plane and 1.49 along c, with a root mean square of 3.28.", "The resistivity times λ is 11.1 × 10⁻¹⁶ Ω m² in the ab plane and 48.6 along c, with a harmonic mean of 14.9.", "The mean plasma frequency is 2.61 eV for the majority spin and 1.98 eV for the minority spin, which add in squares. In these sums the two spins have 0.56 and 0.19 states per eV and atom, with root-mean-square velocities of 2.59 and 3.42 × 10⁵ m/s. With one relaxation time, the current's spin polarisation is 27%, in favour of the majority spin.", "The remaining notes are on the crystal's structure and ground state.", "The magnetic order is undecided, since the lowest states are too close to rank with confidence. DFT often gives a metal weak moments that the real one lacks, so this one's may not be real."]}, "run_times": {"this_property": ["r²SCAN single point with band energies (6 atoms, 1,024 k-points, bands at 98 k-points, spin-polarised): 23 s on 4 vCPUs (AMD EPYC).", "r²SCAN single point with band energies, 4 runs (6 atoms, 1,024 k-points, spin-polarised): from 13 s (bands at 234 k-points) to 19 s (bands at 544 k-points) on 16 vCPUs (AMD EPYC), summing to 63 s.", "BoltzTraP2, band interpolation and Boltzmann transport, 3 runs (6 atoms, 17 bands): from 9 s (98 irreducible k-points) to 11 s (544 irreducible k-points) on 4 vCPUs (AMD EPYC), summing to 29 s.", "Together these used 20 vCPU-minutes."]}}